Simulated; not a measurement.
{"formula": "HfCo2", "space_group": "Fd-3m", "property": "relaxed structure and ground state", "method": {"name": "PBE+D3", "program": "dft", "in_general": "The crystal is relaxed with density functional theory in a plane-wave PAW code, using PBE+D3, with spin. That is PBE, a GGA functional, with the D3(BJ) correction for dispersion forces. DFT starts from a learned potential's guess (PET-MAD or PET-OMat) where that lies near the starting structure, and from the starting structure too where the guess goes far. A few collinear magnetic orders are tried wherever a moment survives, and the relaxation keeps the starting symmetry unless such an order lowers it. All this is at 0 K, for perfectly ordered crystals, without zero-point energy, spin–orbit coupling or a Hubbard U."}, "caution": "Some of these results are doubtful; see the notes after them.", "values": {"volume_Å3_per_atom": 13.15, "density_g_per_cm3": 12.48, "formation_energy_eV_per_atom": -0.391, "band_gap_eV": 0.0, "magnetic_order": "ferromagnetic", "net_spin_moment_μB_per_formula_unit": 0.97, "largest_atomic_spin_moment_μB": 0.58}, "structure": {"origin_choice": 2, "cell": {"a": 6.808}, "sites": [["Hf", "8a", 0.125, 0.125, 0.125], ["Co", "16d", 0.5, 0.5, 0.5]], "relaxed_in": "PBE+D3", "starting_structure": "a measured one from the Crystallography Open Database", "before_relaxation": {"space_group": "Fd-3m", "origin_choice": 2, "cell": {"a": 6.898}, "sites": [["Hf", "8a", 0.125, 0.125, 0.125], ["Co", "16d", 0.5, 0.5, 0.5]]}}, "measured": ["Measured at an unlisted temperature: a = 6.898 Å (Buschow et al., Journal of the Less-Common Metals 59, 61, 1978; COD 1524140). The relaxed volume is 3.9% smaller."], "notes_on_the_results": {"notes": ["Relaxed HfCo₂: space group Fd-3m, 6 atoms in the primitive cell, 13.15 Å³ per atom, 12.48 g/cm³", "Neighbours: Hf has 12 Co at 2.82 Å and 4 Hf at 2.95 Å. Co has 6 Co at 2.41 Å and 6 Hf at 2.82 Å [icosahedron].", "Formation energy: −0.391 eV per atom, from hcp Hf (space group P6_3/mmc) and ferromagnetic hcp Co (space group P6_3/mmc).", "Magnetism: undecided, since the lowest states are too close to rank with confidence. One has no moments, and the results here are for another, which is ferromagnetic, with a net moment of 0.97 μB per formula unit (μ₀M = 0.287 T). The moments within atomic spheres, whose radii are about 0.4 of each atom's shortest bond and so grow with it, are Hf −0.09, Co 0.58 μB. DFT often gives a metal weak moments that the real one lacks, so these may not be real.", "This is the lowest state found from seven collinear starts. On the structure relaxed from parallel spins, rougher runs with fewer k-points give the states these energies in meV per Co: parallel, 0; no moments, +3.8. With each relaxed and with the full k-points, the best other state lies 2.3 meV per Co higher.", "Band gap (PBE+D3): none, so it is a metal. The density of states at the Fermi level, averaged over about 0.1 eV, is 1.34 per eV per atom. Its spin polarisation is 31%, in favour of the minority spin."]}, "run_times": {"this_calculation": ["PBE+D3 single point, 6 runs (6 atoms): from 4 s (432 k-points, light settings) to 7 s (10×10×10 k-mesh, spin-polarised) on 4 vCPUs (AMD EPYC), summing to 29 s.", "PBE+D3 relaxation, 3 runs (6 atoms, 8×8×8 k-mesh): from 5 s (5 steps) to 12 s (spin-polarised, 6 steps) on 4 vCPUs (AMD EPYC), summing to 27 s.", "PBE+D3 single point, 5 runs (spin-polarised, light settings): from 11 s (6 atoms, 432 k-points) to 44 s (12 atoms, 256 k-points) on 4 vCPUs (AMD EPYC), summing to 2.9 min.", "PBE+D3 single point (6 atoms, 432 k-points, spin-polarised, light settings): 83 s on 16 vCPUs (Intel Xeon).", "PBE+D3 single point with band energies (6 atoms, 10×10×10 k-mesh, bands at 108 k-points, spin-polarised): 11 s on 4 vCPUs (AMD EPYC).", "s-dftd3, D3 dispersion energies at several volumes (6 atoms): 1 s on 4 vCPUs (AMD EPYC).", "Together these used 38 vCPU-minutes."]}}